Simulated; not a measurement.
{"formula": "ZrTiS4", "space_group": "C2/m", "property": "point defect", "of": {"defect": "S vacancy", "site": ["S", "4i", 0.121, 0, 0.7741]}, "method": {"name": "r²SCAN+rVV10 supercell at one k-point, searched from several starting structures in PBEsol, corrected for its size, and set against HSE06's band edges", "program": "VASP 6.6.1, with our DFT code for the band edges and the permittivity, and pydefect 0.10.1 for the correction", "known_error": "Seven anion vacancies' levels were 0.6 eV from measured ones on average; formation energies were 0.5 eV off for Schottky and Frenkel pairs, nearly all in halides, and a like calculation of neutral oxygen vacancies was 0.8 eV off."}, "caution": "Some of these results are doubtful; see the notes after them.", "structure": {"cell": {"a": 13.111, "b": 3.549, "c": 6.15, "beta": 117.79}, "sites": [["Zr", "2a", 0, 0, 0], ["Ti", "2d", 0, 0.5, 0.5], ["S", "4i", 0.121, 0, 0.7741], ["S", "4i", 0.3758, 0, 0.6961]], "relaxed_in": "r²SCAN+rVV10", "starting_structure": "a calculated one from the Alexandria database"}, "values": {"host_band_gap_eV": 1.12, "stable_charges": [2, 1, 0], "further_charges_may_be_stable": true, "transition_levels": [{"charges": "+2/+1", "above_valence_band_eV": 0.93, "below_conduction_band_eV": 0.19, "kind": "electron localised at the defect"}, {"charges": "+1/0", "above_valence_band_eV": null, "below_conduction_band_eV": null}], "formation_energy_with_fermi_level_at_valence_band_top_eV": {"+2": -0.47, "+1": 0.45, "0": null}, "formation_energy_with_fermi_level_in_mid_gap_eV": 0.64, "growth_for_these_energies": {"favours_the_defect": "most", "chemical_potentials_from_elements_at_0_K_eV": {"S": -0.72}, "in_equilibrium_with": ["the phases into which the crystal would decompose, in its place", "solid TiS₂ from the Materials Project", "solid Ti₁₃S₂₄ from the Materials Project"]}, "opposite_growth": {"chemical_potentials_from_elements_at_0_K_eV": {"S": -0.37}, "in_equilibrium_with": ["the phases into which the crystal would decompose, in its place", "solid ZrS₂ from the Materials Project", "solid ZrS₃ from the Materials Project"], "adds_to_formation_energy_eV": 0.35}, "unpaired_electrons": {"+2": 0, "+1": 1}, "capture_of_a_carrier": {"charge_before": 1, "captures": "hole", "zero_phonon_line_eV": 0.93, "relaxation_energy_eV": 0.26, "mean_phonon_energy_meV": 33, "huang_rhys_factor": 7.8, "classical_barrier_to_nonradiative_capture_eV": 0.43, "emission_peak_if_radiative_eV": 0.67, "emission_width_at_300_K_eV": 0.29}}, "ground_state": {"method": "r²SCAN+rVV10", "program": "our DFT code", "energy_above_hull_meV_per_atom": 24, "magnetic_order": "none"}, "notes_on_the_results": {"notes": ["Charges from +2 to 0 were calculated, in a supercell of 54 atoms whose images lie 10.6 Å apart. There, at one mean-value k-point, away from Γ, VASP relaxed six defect structures with PBEsol, and then, with r²SCAN+rVV10, the best at each charge that the defect held. A relaxation stops, often at its first step in the second functional, once it is predicted to gain under 4 meV more in the first or 8 meV in the second, and that gain is counted. One that runs out of steps may have up to 50 meV left. The size correction (after Kumagai and Oba) uses a static permittivity of 7 to over 200 by axis. Of two sites it is on the one that is lowest at a charge of +2, by 0.55 eV in PBEsol. Its other charges were started only there, and on another site its levels may differ.", "Aligned by the mean electrostatic potential, HSE06's valence-band top lies 0.27 eV below r²SCAN+rVV10's, and its conduction-band bottom 0.28 eV above r²SCAN+rVV10's, whose gap is 0.57 eV with the supercell's settings. Unless it is said below, a deep level stays put while those edges move, so its depth changes by that edge's shift.", "At the level (+2/+1) the electron is localised on a single Ti (one with 6 S neighbours). Its energy is taken from the orbital that it fills, in the distorted cell with that orbital empty, since r²SCAN would spread it out, and moves with the conduction-band bottom from r²SCAN to HSE06. The level (+1/0) isn't given: a further electron may well be held like the one before it, but this method can't show how deeply. It isn't known whether the defect can turn negative.", "At a charge of +2, its 2 nearest Ti (at first 2.45 Å away) move about 0.35 Å outwards, and its nearest Zr (at first 2.55 Å away) moves about 0.35 Å outwards. At a charge of +1 the defect has the localised electron. 49% of its orbital is on one Ti, with 38% in all on two more Ti nearby. The first Ti's 6 bonds to S, of 2.39 to 2.53 Å, change by between −0.03 and +0.07 Å.", "These energies put the crystal 24 meV per atom above its competing phases of other formulas, which is within the functional's error, so it is taken as level with them, which narrows the chemical potentials' range or fixes them.", "At a charge of +1 the defect can capture a hole from the valence-band top, which frees 0.93 eV. The atoms then move, by 1.5 amu^½ Å in mass-weighted distance, and give 0.26 eV to phonons, so the emission peaks at 0.67 eV. Of that relaxation, 0.14 eV is the correction for the cell's size, mostly for the ions' polarisation beyond it. The motion and its forces are only those within the cell. By the forces that set off that motion, the phonons' mean energy is 33 meV, and so the Huang–Rhys factor is 7.8. That makes the band 0.22 eV wide at half its height in the cold, and 0.29 eV at 300 K. The two states' parabolas cross 0.43 eV up, which is the classical barrier to capture without light. Any error in HSE06's gap passes into these energies. Stiff modes rule the phonons' mean energy, so the Huang–Rhys factor is a lower bound. In our tests in GaN, this method's emission peaks were 0.15 to 0.9 eV too low.", "Whether the perfect crystal traps an electron as deeply isn't known.", "These numbers aren't settled, and are only for information. With the Fermi level at the valence-band top, the formation energy came out at 1.56 eV or less at a charge of 0. A bound isn't a run's energy, but that of the next charge with a weakly bound carrier added.", "With the Fermi level less than 0.24 eV above the valence-band top its energy is below zero, so it would form until it had pushed the Fermi level back.", "The remaining notes are on the crystal's structure and ground state.", "At its size, the gap in r²SCAN+rVV10 is typically 20 to 40% too narrow, by our tests, and can be under half the real one."]}, "run_times": {"this_property": ["Our DFT code, r²SCAN single point, 2 runs (6 atoms): 5 s (64 k-points) and 10 s (288 k-points) on 4 vCPUs (AMD EPYC).", "Our DFT code, r²SCAN single point with band energies (6 atoms, 200 k-points, bands at 285 k-points): 7 s on 16 vCPUs (AMD EPYC).", "Our DFT code, r²SCAN single point with band energies, 2 runs (6 atoms): 10 s (200 k-points, bands at 61 k-points) and 10 s (135 k-points, bands at 4 k-points) on 4 vCPUs.", "Our DFT code, HSE06 single point with band energies (6 atoms, 135 k-points, bands at 5 k-points): 54 s on 16 vCPUs (AMD EPYC).", "Our DFT code, r²SCAN DFPT Γ-point phonons, permittivity and Born charges with their ground state (6 atoms, 288 k-points, 1,296-point k-mesh for the density and further k-points of its own for the field's response): 71 s on 16 vCPUs (AMD EPYC).", "Our DFT code, r²SCAN DFPT Γ-point phonons with their ground state (6 atoms, 1,296 k-points): 51 s on 16 vCPUs (Intel Xeon).", "pydefect, finite-size charge corrections, 8 runs: 2 to 6 s each on 4 vCPUs, summing to 25 s.", "Its runs, timed or not, include those on the perfect crystal, and any on an element, but not those behind its hull of competing phases."]}}